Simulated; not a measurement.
{"subject": "A step of wet etching: the Si–Si bond of SiH(OH)–SiH₂ in the ring SiH(OH)(SiH₂)₃, attacked in water by OH⁻, with 3 further water molecules", "context": "The cluster is a free molecule that stands for one site of amorphous silicon, with no lattice to hold it. The etchant is met in TMAH, KOH and ammonia baths. Clusters and etchants are crossed systematically, so this needn't be a workable etch, and one step's rate isn't a film's etch rate.", "cluster_smiles": "O[SiH:1]1[SiH2][SiH2][SiH2:2]1", "etchant_smiles": "[OH-:3]", "numbered_atoms": "1 is the centre, 2 leaves it, and 3 or an atom like it attacks. Protons on N, O, S and halogens are free to move, so the names are of the starting forms.", "total_charge": -1, "method": {"search": "A learned potential (OrbMol-v2), with a correction for the solvent that we fitted to DFT, searched at random for the complexes, intermediates and saddles, with protons passing directly or by way of the other molecules. It kept only paths on which the named etchant breaks the named bond, though a water may bind the centre too, and which leave the cluster's other bonds whole. So an attack by another of the molecules, on another bond or on a capping group may be faster. Most of that search ran on a quicker network that we taught to copy the potential, which then refined the lowest. All structures are closed shells, so no path by way of radicals, or of the solid's own electrons and holes, was searched.", "structures_and_vibrations": "B3LYP-D4 in PySCF, in a C-PCM continuum of water with SMD's radii (but at least 2 Å for metals), then converged the lowest candidates, followed each saddle downhill to both its ends by relaxations in short steps, and gave the vibrations, by differences of its forces. Its basis is def2-SVP on H to F, and def2-TZVP on heavier atoms without the main groups' f functions, with diffuse functions on N, chalcogens and halogens. Every structure, vibration and energy here is from DFT or beyond. ", "energies": "Final energies are single points by PySCF, in the def2-TZVPD basis with density fitting, in SMD's continuum of water at 25 °C, with SMD18's radii for Br and I and at least 2 Å for each metal. Elements past Kr have def2's scalar-relativistic core potentials, and there is no other relativity, no spin–orbit coupling and no counterpoise correction. The second continuum is C-PCM, with 1.2 times the van der Waals radii (1.32 Å for H, and at least 2.4 Å for metals) and no surface tensions. The values in a vacuum are on the same structures. There most ions with two or more negative charges don't bind their last electrons, which only the basis holds in. CCSD(T) is a composite estimate of its basis limit in a vacuum, with ωB97M-V's solvation energy added: Hartree–Fock in quadruple zeta, MP2's correlation extrapolated from triple and quadruple zeta (both by PySCF), and Psi4's DLPNO-CCSD(T) less its local MP2 in triple zeta, with its normal cut-offs, but for a tight one on pairs and looser ones on triples. The bases are jun-cc-pV(n+d)Z for H, B to F and Al to Cl, cc-pwCVnZ for the d block, and aug-cc-pwCVnZ less its highest diffuse shell for the heavier p block, with core potentials from Cu on. The d block's outer cores and the heavier p block's d shells are correlated, and other cores are frozen. On 14 small reactions of ours, the local approximation was 0.014 eV (0.6% of their mean size) from canonical CCSD(T) on average, and at most 0.04 eV (3%), and bound every complex a little too weakly.", "charges_and_bond_orders": "Charges, Wiberg's bond orders (both in intrinsic atomic orbitals) and frontier levels are ωB97M-V's in SMD. Atoms are numbered by their lines in that point's own structure, and angles are in degrees.", "free_energies": "A free energy adds to each method's energy the zero-point and thermal terms of a rigid rotor and harmonic oscillator, with Grimme's free-rotor entropy for soft modes, at 1 mol/L. Each state is the lowest arrangement that was found for it, with no symmetry number or entropy of conformers, so values are for one bond. Changes of conformer and of hydrogen bonds, the moves of protons away from an intermediate's centre or within the reactants' and products' complexes, and a metal's uptake of water are all taken to be fast.", "barriers_and_rates": "The barrier is the largest rise in free energy along the path, from the separate reactants, their complex, or any intermediate that is reached before that rise's top. B3LYP-D4, with estimated thermal terms, judges which minima off the path are so reached. But where such a minimum seemed deep enough to raise the barrier, and its way in lay within about 30 kJ/mol of that top, ωB97M-V at 25 °C settles it for all methods. Every method's barrier is along the path that is lowest by ωB97M-V, which needn't be its own lowest. Rates are Eyring's, with no tunnelling or recrossing. The continuum is that of pure water at 25 °C at every temperature, which is a rough stand-in for a hot or concentrated bath, and its own entropy is counted in the energy. Bringing molecules together costs a gas's entropy here, so a barrier from the separate reactants probably grows too fast with temperature, by roughly 15 kJ/mol in 100 K, and these rates give no reliable activation energy."}, "known_errors": "These calculations missed their check against measurements, in every method. On 31 measured rates of molecules in water, ωB97M-V's barriers are 13 kJ/mol (17%) off on average, which is over a hundredfold in rate. It orders 49 of 53 clearly different pairs of molecules' rates rightly, but its differences are about as far off as the measured ones are large. Against 19 etch rates of Si, Ge and their compounds, each taken as one site's barrier, it's 27 kJ/mol (30%) off, and orders only 16 of 21 clear pairs rightly, so it doesn't predict selectivities. Its 22 activation energies are 30 kJ/mol (51%) too low on average. No molecule tested an oxidation, fluoride's attack on Si, or any bond of Si or Ge but Si–O, and nothing tested HfO₂, ZrO₂, a low-k film or any III–V compound but AlN. For Si–Si and Si–H bonds, ωB97M-V's barriers are 4 kJ/mol (5%) off on average against five etch rates of silicon, in baths with no oxidant. Water's own path also runs in such a bath, so a barrier above water's doesn't mean that this etchant slows the step. In our own tests, three new searches in place of the one, with an earlier and less thorough way of following them up, moved 102 barriers by 4 kJ/mol (6%) on average, 13 of them by over 10, and by at most 26. Converging and vibrating the structures again in a triple-zeta basis on every atom moved 21 smaller cases' barriers by 1.2 kJ/mol (1.4%) on average, and by at most 4. The forces leave out the grid's response. Adding it, on a finer grid, moved 34 structures' free energies by 0.3 kJ/mol on average (0.4% of a typical barrier), and by at most 3.", "separate_reactants": {"about": "The zero of every level is the cluster alone at 1 mol/L, and the etchant together with its waters at 1 mol/L, each in the continuum.", "cluster": {"centre": "Si2", "centre's_charge": 0.72, "centre's_neighbours": [{"atoms": "Si2–Si5", "group": "SiH₂(Si), which leaves", "length_ang": 2.368, "bond_order": 0.94, "charge": 0.16}, {"atoms": "Si2–O1", "group": "OH", "length_ang": 1.668, "bond_order": 0.75, "charge": -0.9, "hydrogen_bonds_accepted": 0, "angle_from_the_leaving_atom": 122}, {"atoms": "Si2–Si3", "group": "SiH₂(Si)", "length_ang": 2.367, "bond_order": 0.95, "charge": 0.16, "angle_from_the_leaving_atom": 88}, {"atoms": "Si2–H7", "group": "H", "length_ang": 1.486, "bond_order": 0.93, "charge": -0.14, "angle_from_the_leaving_atom": 110}], "highest_filled_eV": -8.789, "lowest_empty_eV": 0.401}, "etchant_with_its_waters": {"molecules": "OH⁻ + 3 H₂O", "highest_filled_eV": -9.85}}, "mechanism": "associative: the centre takes a new group, and the bond breaks afterwards", "lowest_path_found": [{"point": "the reactants' complex", "molecules": "Si₄H₇O⁻ + 4 H₂O", "free_energy_at_25_C_kJ_per_mol": {"ωB97M-V": -17.5, "PBE0-D3(BJ)": -19.2, "r²SCAN-D4": -22.0, "LC-ωPBE-D3(BJ)": -13.4, "CCSD(T)": -21.8, "ωB97M-V in C-PCM": -21.0}, "energy_without_thermal_terms_by_ωB97M-V_kJ_per_mol": -77.6, "centre": "Si2", "centre's_charge": 0.74, "centre's_neighbours": [{"atoms": "Si2–Si5", "group": "SiH₂(Si), which leaves", "length_ang": 2.377, "bond_order": 0.92, "charge": 0.13}, {"atoms": "Si2–O1", "group": "O", "length_ang": 1.611, "bond_order": 0.92, "charge": -1.01, "hydrogen_bonds_accepted": 3, "angle_from_the_leaving_atom": 122}, {"atoms": "Si2–Si3", "group": "SiH₂(Si)", "length_ang": 2.379, "bond_order": 0.92, "charge": 0.13, "angle_from_the_leaving_atom": 87}, {"atoms": "Si2–H11", "group": "H", "length_ang": 1.502, "bond_order": 0.88, "charge": -0.19, "angle_from_the_leaving_atom": 105}], "imaginary_modes_counted_as_real_per_cm": ["10i"]}, {"point": "saddle 1", "what": "Between the two ends of its descents, Si2–O9 forms.", "unstable_mode_per_cm": "109i", "that_mode_mostly_changes": ["Si2–O9"], "free_energy_at_25_C_kJ_per_mol": {"ωB97M-V": 30.1, "PBE0-D3(BJ)": 36.9, "r²SCAN-D4": 30.6, "LC-ωPBE-D3(BJ)": 37.6, "CCSD(T)": 35.9, "ωB97M-V in C-PCM": 24.9}, "energy_without_thermal_terms_by_ωB97M-V_kJ_per_mol": -41.9, "centre": "Si2", "centre's_charge": 0.75, "centre's_neighbours": [{"atoms": "Si2–Si5", "group": "SiH₂(Si), which leaves", "length_ang": 2.358, "bond_order": 0.93, "charge": 0.17}, {"atoms": "Si2–O1", "group": "OH", "length_ang": 1.683, "bond_order": 0.73, "charge": -0.9, "hydrogen_bonds_accepted": 0, "angle_from_the_leaving_atom": 129}, {"atoms": "Si2–Si3", "group": "SiH₂(Si)", "length_ang": 2.357, "bond_order": 0.93, "charge": 0.16, "angle_from_the_leaving_atom": 92}, {"atoms": "Si2–O9", "group": "OH", "length_ang": 2.357, "bond_order": 0.18, "charge": -0.9, "hydrogen_bonds_accepted": 2, "angle_from_the_leaving_atom": 76}, {"atoms": "Si2–H11", "group": "H", "length_ang": 1.519, "bond_order": 0.83, "charge": -0.23, "angle_from_the_leaving_atom": 104}]}, {"point": "intermediate 1", "what": "an adduct", "molecules": "Si₄H₉O₂⁻ + 3 H₂O", "free_energy_at_25_C_kJ_per_mol": {"ωB97M-V": -9.1, "PBE0-D3(BJ)": -4.3, "r²SCAN-D4": -8.1, "LC-ωPBE-D3(BJ)": 0.5, "CCSD(T)": -6.2, "ωB97M-V in C-PCM": -15.3}, "energy_without_thermal_terms_by_ωB97M-V_kJ_per_mol": -86.2, "centre": "Si2", "centre's_charge": 0.86, "centre's_neighbours": [{"atoms": "Si2–Si5", "group": "SiH₂(Si), which leaves", "length_ang": 2.349, "bond_order": 0.91, "charge": 0.12}, {"atoms": "Si2–O1", "group": "OH", "length_ang": 1.714, "bond_order": 0.64, "charge": -0.87, "hydrogen_bonds_accepted": 1, "angle_from_the_leaving_atom": 131}, {"atoms": "Si2–Si3", "group": "SiH₂(Si)", "length_ang": 2.346, "bond_order": 0.91, "charge": 0.11, "angle_from_the_leaving_atom": 93}, {"atoms": "Si2–O6", "group": "OH", "length_ang": 1.788, "bond_order": 0.48, "charge": -0.87, "hydrogen_bonds_accepted": 2, "angle_from_the_leaving_atom": 105}, {"atoms": "Si2–H11", "group": "H", "length_ang": 1.622, "bond_order": 0.64, "charge": -0.29, "angle_from_the_leaving_atom": 77}]}, {"point": "saddle 2", "what": "Between the two ends of its descents, Si2–Si5 breaks.", "unstable_mode_per_cm": "126i", "that_mode_mostly_changes": ["Si2–Si5"], "free_energy_at_25_C_kJ_per_mol": {"ωB97M-V": -7.5, "PBE0-D3(BJ)": -0.3, "r²SCAN-D4": -3.7, "LC-ωPBE-D3(BJ)": 10.5, "CCSD(T)": -4.1, "ωB97M-V in C-PCM": -12.2}, "energy_without_thermal_terms_by_ωB97M-V_kJ_per_mol": -78.3, "centre": "Si2", "centre's_charge": 1.01, "centre's_neighbours": [{"atoms": "Si2–Si5", "group": "SiH₂(Si), which leaves", "length_ang": 2.748, "bond_order": 0.56, "charge": -0.11}, {"atoms": "Si2–O1", "group": "OH", "length_ang": 1.762, "bond_order": 0.54, "charge": -0.92, "hydrogen_bonds_accepted": 1, "angle_from_the_leaving_atom": 179}, {"atoms": "Si2–Si3", "group": "SiH₂(Si)", "length_ang": 2.364, "bond_order": 0.91, "charge": 0.11, "angle_from_the_leaving_atom": 77}, {"atoms": "Si2–O6", "group": "OH", "length_ang": 1.705, "bond_order": 0.66, "charge": -0.88, "hydrogen_bonds_accepted": 1, "angle_from_the_leaving_atom": 90}, {"atoms": "Si2–H11", "group": "H", "length_ang": 1.495, "bond_order": 0.85, "charge": -0.21, "angle_from_the_leaving_atom": 82}]}, {"point": "intermediate 2", "what": "an intermediate with the bond broken and a new group on the centre", "molecules": "Si₄H₉O₂⁻ + 3 H₂O", "free_energy_at_25_C_kJ_per_mol": {"ωB97M-V": -63.8, "PBE0-D3(BJ)": -57.0, "r²SCAN-D4": -62.8, "LC-ωPBE-D3(BJ)": -45.0, "CCSD(T)": -57.5, "ωB97M-V in C-PCM": -72.1}, "energy_without_thermal_terms_by_ωB97M-V_kJ_per_mol": -136.0, "centre": "Si2", "centre's_charge": 1.24, "centre's_neighbours": [{"atoms": "Si2–Si5", "group": "SiH₂(Si), which leaves", "length_ang": 4.608, "bond_order": 0, "charge": -0.35}, {"atoms": "Si2–O1", "group": "OH", "length_ang": 1.655, "bond_order": 0.76, "charge": -0.94, "hydrogen_bonds_accepted": 0, "angle_from_the_leaving_atom": 84}, {"atoms": "Si2–Si3", "group": "SiH₂(Si)", "length_ang": 2.36, "bond_order": 0.91, "charge": 0.08, "angle_from_the_leaving_atom": 56}, {"atoms": "Si2–O6", "group": "OH", "length_ang": 1.651, "bond_order": 0.77, "charge": -0.94, "hydrogen_bonds_accepted": 0, "angle_from_the_leaving_atom": 80}, {"atoms": "Si2–H11", "group": "H", "length_ang": 1.486, "bond_order": 0.89, "charge": -0.19, "angle_from_the_leaving_atom": 167}]}, {"point": "saddle 3", "what": "Between the two ends of its descents, H18 moves from O6 to O7 and H20 moves from O7 to Si5.", "unstable_mode_per_cm": "1426i", "that_mode_mostly_changes": ["O7–H20", "Si5–H20"], "free_energy_at_25_C_kJ_per_mol": {"ωB97M-V": -42.2, "PBE0-D3(BJ)": -41.6, "r²SCAN-D4": -56.3, "LC-ωPBE-D3(BJ)": -31.6, "CCSD(T)": -34.1, "ωB97M-V in C-PCM": -53.6}, "energy_without_thermal_terms_by_ωB97M-V_kJ_per_mol": -98.5, "centre": "Si2", "centre's_charge": 1.24, "centre's_neighbours": [{"atoms": "Si2–Si5", "group": "SiH₂(Si), which leaves", "length_ang": 4.762, "bond_order": 0, "charge": -0.05}, {"atoms": "Si2–O1", "group": "OH", "length_ang": 1.655, "bond_order": 0.77, "charge": -0.94, "hydrogen_bonds_accepted": 0, "angle_from_the_leaving_atom": 131}, {"atoms": "Si2–Si3", "group": "SiH₂(Si)", "length_ang": 2.359, "bond_order": 0.91, "charge": 0.08, "angle_from_the_leaving_atom": 51}, {"atoms": "Si2–O6", "group": "OH", "length_ang": 1.644, "bond_order": 0.79, "charge": -0.96, "hydrogen_bonds_accepted": 0, "angle_from_the_leaving_atom": 61}, {"atoms": "Si2–H11", "group": "H", "length_ang": 1.486, "bond_order": 0.89, "charge": -0.2, "angle_from_the_leaving_atom": 124}], "other_changing_bonds": [{"atoms": "Si5–H20", "length_ang": 1.794, "bond_order": 0.61}, {"atoms": "O7–H20", "length_ang": 1.306, "bond_order": 0.34}]}, {"point": "the products' complex", "molecules": "Si₄H₉O₂⁻ + 3 H₂O", "free_energy_at_25_C_kJ_per_mol": {"ωB97M-V": -151.1, "PBE0-D3(BJ)": -131.3, "r²SCAN-D4": -147.6, "LC-ωPBE-D3(BJ)": -140.9, "CCSD(T)": -147.2, "ωB97M-V in C-PCM": -151.6}, "energy_without_thermal_terms_by_ωB97M-V_kJ_per_mol": -214.2, "centre": "Si2", "centre's_charge": 1.25, "centre's_neighbours": [{"atoms": "Si2–Si5", "group": "SiH₃(Si), which leaves", "length_ang": 4.729, "bond_order": 0, "charge": 0.39}, {"atoms": "Si2–O1", "group": "O", "length_ang": 1.599, "bond_order": 0.95, "charge": -1.08, "hydrogen_bonds_accepted": 2}, {"atoms": "Si2–Si3", "group": "SiH₂(Si)", "length_ang": 2.369, "bond_order": 0.86, "charge": 0.07}, {"atoms": "Si2–O8", "group": "OH", "length_ang": 1.671, "bond_order": 0.72, "charge": -0.95, "hydrogen_bonds_accepted": 0}, {"atoms": "Si2–H11", "group": "H", "length_ang": 1.498, "bond_order": 0.84, "charge": -0.23}]}], "barrier": {"at_25_C_kJ_per_mol": {"ωB97M-V": 47.6, "PBE0-D3(BJ)": 56.1, "r²SCAN-D4": 52.6, "LC-ωPBE-D3(BJ)": 50.9, "CCSD(T)": 57.7, "ωB97M-V in C-PCM": 45.9}, "range_over_the_methods_kJ_per_mol": 11.8, "that_range_as_percent_of_ωB97M-V's_barrier": 25, "by_ωB97M-V_it_runs": "from the reactants' complex to saddle 1", "its_parts_by_ωB97M-V_kJ_per_mol": {"energy_in_a_vacuum": 27.6, "the_continuum": 8.1, "zero_point_energy": 2.2, "thermal_enthalpy": -5.2, "minus_T_times_entropy": 14.9}, "the_same_rise_by_the_structures'_B3LYP-D4_kJ_per_mol": 63.0}, "rates": [{"celsius": 25, "barrier_by_ωB97M-V_kJ_per_mol": 47.6, "log10_of_the_rate_per_second_with_1_mol_per_L_of_etchant": {"ωB97M-V": 4.5, "PBE0-D3(BJ)": 3.0, "r²SCAN-D4": 3.6, "LC-ωPBE-D3(BJ)": 3.9, "CCSD(T)": 2.7, "ωB97M-V in C-PCM": 4.8}, "log10_of_the_dilute_rate_constant_from_the_separate_reactants_by_ωB97M-V_L_per_mol_s": 7.5}, {"celsius": 80, "barrier_by_ωB97M-V_kJ_per_mol": 49.7, "log10_of_the_rate_per_second_with_1_mol_per_L_of_etchant": {"ωB97M-V": 5.5, "PBE0-D3(BJ)": 4.3, "r²SCAN-D4": 4.8, "LC-ωPBE-D3(BJ)": 5.0, "CCSD(T)": 4.0, "ωB97M-V in C-PCM": 5.8}}], "another_path": {"mechanism": "direct: no adduct of the new group was found to lie on the path", "points": ["the reactants' complex", {"point": "saddle 4", "what": "Between the two ends of its descents, Si2–O7 forms, Si2–Si5 breaks, H10 moves from O8 to O1 and H20 moves from O7 to O8.", "unstable_mode_per_cm": "583i", "that_mode_mostly_changes": ["O8–H20", "O7–H20"], "free_energy_at_25_C_kJ_per_mol": {"ωB97M-V": 43.1, "PBE0-D3(BJ)": 42.5, "r²SCAN-D4": 36.0, "LC-ωPBE-D3(BJ)": 50.5, "CCSD(T)": 49.1, "ωB97M-V in C-PCM": 35.0}, "energy_without_thermal_terms_by_ωB97M-V_kJ_per_mol": -18.7, "centre": "Si2", "centre's_charge": 0.83, "centre's_neighbours": [{"atoms": "Si2–Si5", "group": "SiH₂(Si), which leaves", "length_ang": 2.463, "bond_order": 0.81, "charge": 0.07}, {"atoms": "Si2–O1", "group": "OH", "length_ang": 1.681, "bond_order": 0.73, "charge": -0.91, "hydrogen_bonds_accepted": 1, "angle_from_the_leaving_atom": 96}, {"atoms": "Si2–Si3", "group": "SiH₂(Si)", "length_ang": 2.384, "bond_order": 0.91, "charge": 0.12, "angle_from_the_leaving_atom": 83}, {"atoms": "Si2–O7", "group": "OH₂", "length_ang": 2.158, "bond_order": 0.26, "charge": -0.83, "hydrogen_bonds_accepted": 0, "angle_from_the_leaving_atom": 173}, {"atoms": "Si2–H11", "group": "H", "length_ang": 1.488, "bond_order": 0.87, "charge": -0.18, "angle_from_the_leaving_atom": 102}], "other_changing_bonds": [{"atoms": "O7–H20", "length_ang": 1.153, "bond_order": 0.48}, {"atoms": "O8–H20", "length_ang": 1.274, "bond_order": 0.38}]}, "intermediate 2", "saddle 3", "the products' complex"], "barrier_at_25_C_kJ_per_mol": {"ωB97M-V": 60.7, "PBE0-D3(BJ)": 61.7, "r²SCAN-D4": 58.1, "LC-ωPBE-D3(BJ)": 63.8, "CCSD(T)": 70.9, "ωB97M-V in C-PCM": 55.9}}, "net_reaction": {"about": "That bond's reaction with the neutral reagent, between separate molecules in the continuum with no explicit water, each at 1 mol/L but for water, which is pure. Against eight measured equilibria, ωB97M-V's net reactions are 28 kJ/mol (109%) too favourable for the four in which HF replaces a borate's OH, and 6 (47%) off on average for the rest.", "smiles": "O + O[SiH]1[SiH2][SiH2][SiH2]1 >> O[SiH](O)[SiH2][SiH2][SiH3]", "free_energy_at_25_C_kJ_per_mol": {"ωB97M-V": -128.5, "PBE0-D3(BJ)": -109.8, "r²SCAN-D4": -122.5, "LC-ωPBE-D3(BJ)": -122.1, "CCSD(T)": -123.1, "ωB97M-V in C-PCM": -130.6}, "energy_without_thermal_terms_by_ωB97M-V_kJ_per_mol": -152.3}, "other_saddles_or_held_points": {"about": "These are the structures' own B3LYP-D4 energies, with no thermal terms, above the reactants' complex. None is on the paths above.", "list": [{"between": ["intermediate 2", "an intermediate with the bond broken and a new group on the centre"], "is_a_saddle": true, "energy_kJ_per_mol": 36.6, "changing_bonds_ang": ["O–H 1.22", "O–H 1.54", "O–H 1.20", "O–H 1.03", "O–H 1.55", "O–H 1.03"]}, {"between": ["the reactants' complex", "an intermediate with the bond broken and a new group on the centre"], "is_a_saddle": true, "energy_kJ_per_mol": 76.5, "changing_bonds_ang": ["Si–Si 3.09", "Si–O 1.97"]}, {"between": ["intermediate 2", "an adduct"], "is_a_saddle": true, "energy_kJ_per_mol": 80.0, "changing_bonds_ang": ["Si–Si 2.50", "O–H 1.04", "O–H 1.28", "O–H 1.50", "O–H 1.16"]}, {"between": ["the reactants' complex", "an adduct"], "is_a_saddle": true, "energy_kJ_per_mol": 80.1, "changing_bonds_ang": ["Si–O 2.31"]}]}, "starts_in_the_search": 8924, "series": ["SiH(OH) in a ring of SiH₂, in which what changes is the ring's size", "SiH(OH)–SiH₂ in the ring SiH(OH)(SiH₂)₃ with each etchant"], "structures_ang": {"the separate cluster": ["O -2.357 -1.635 0.413", "Si -1.235 -0.634 -0.308", "Si 1.055 -1.220 -0.429", "Si 1.514 1.101 -0.388", "Si -0.582 1.422 0.666", "H -2.179 -1.935 1.318", "H -1.766 -0.391 -1.676", "H 1.549 -2.042 -1.565", "H 1.513 -1.834 0.849", "H 2.722 1.540 0.358", "H 1.542 1.685 -1.756", "H -0.415 1.286 2.140", "H -1.359 2.657 0.380"], "the reactants' complex": ["O -0.966 -0.209 -0.245", "Si 0.527 -0.644 -0.666", "Si 2.378 0.833 -0.434", "Si 3.732 -1.080 -0.115", "Si 1.783 -2.206 0.611", "O -2.344 -1.901 1.279", "O -3.038 2.974 -0.324", "O -1.212 1.798 1.468", "O -2.698 0.733 -1.990", "H -2.112 -1.665 2.189", "H 0.625 -1.145 -2.079", "H 2.739 1.787 -1.521", "H 2.328 1.600 0.845", "H 4.248 -1.621 -1.402", "H 4.869 -0.973 0.840", "H 1.671 -3.671 0.361", "H 1.629 -1.982 2.078", "H -3.455 0.128 -1.990", "H -3.011 2.236 -0.974", "H -2.407 2.675 0.368", "H -0.353 2.245 1.499", "H -1.078 1.027 0.837", "H -1.819 -1.264 0.713", "H -2.038 0.327 -1.347"], "saddle 1": ["O -1.763 1.132 2.114", "Si -1.989 0.346 0.644", "Si -1.963 1.281 -1.520", "Si -1.154 -0.800 -2.314", "Si -1.039 -1.675 -0.113", "O 2.311 0.077 -1.113", "O 1.457 0.065 2.564", "O 3.556 -1.069 1.104", "O 0.290 0.878 0.364", "H -0.846 1.430 2.226", "H -3.449 -0.001 0.879", "H -1.064 2.441 -1.771", "H -3.287 1.635 -2.120", "H -2.163 -1.510 -3.155", "H 0.116 -0.768 -3.089", "H -1.882 -2.900 0.044", "H 0.328 -2.035 0.348", "H 2.731 0.886 -1.438", "H 0.998 0.387 1.718", "H 0.848 -0.585 2.946", "H 2.876 -0.746 1.738", "H 3.229 -0.704 0.250", "H 0.355 1.841 0.274", "H 1.506 0.394 -0.582"], "intermediate 1": ["O 1.566 -0.851 -0.361", "Si -0.119 -0.687 -0.097", "Si -1.768 0.180 -1.523", "Si -3.147 -1.553 -0.694", "Si -1.648 -2.035 1.070", "O 0.268 0.646 1.029", "O 3.435 1.186 -0.408", "O 1.182 2.902 -0.222", "O 2.648 0.819 2.407", "H 1.756 -1.547 -1.006", "H -0.396 -1.917 -1.118", "H -2.417 1.518 -1.320", "H -1.461 0.108 -2.983", "H -4.453 -1.035 -0.187", "H -3.480 -2.666 -1.630", "H -1.256 -3.470 1.205", "H -2.252 -1.665 2.394", "H -0.516 0.927 1.525", "H 2.805 1.937 -0.437", "H 2.829 0.409 -0.437", "H 0.696 2.985 -1.056", "H 0.790 2.107 0.222", "H 1.748 0.713 2.014", "H 3.191 0.988 1.613"], "saddle 2": ["O 0.412 2.185 1.183", "Si 1.117 0.778 0.391", "Si 0.036 -1.000 1.514", "Si 1.824 -2.499 1.290", "Si 2.215 -1.444 -0.797", "O 0.678 1.388 -1.140", "O -2.271 2.628 0.605", "O -1.120 -0.099 -2.545", "O -3.117 0.277 -0.697", "H 0.526 2.183 2.144", "H 2.527 0.971 0.850", "H -0.627 -0.720 2.828", "H -1.046 -1.518 0.620", "H 1.460 -3.942 1.399", "H 2.861 -2.238 2.334", "H 1.582 -2.389 -1.795", "H 3.684 -1.558 -1.142", "H 0.271 2.269 -1.085", "H -1.324 2.475 0.831", "H -2.558 1.801 0.158", "H -1.288 0.350 -3.387", "H -0.414 0.435 -2.102", "H -2.430 0.115 -1.390", "H -3.000 -0.450 -0.067"], "intermediate 2": ["O 1.070 -2.017 0.399", "Si -0.570 -2.209 0.275", "Si -1.363 -1.486 -1.827", "Si -0.308 0.434 -2.682", "Si -0.470 2.186 -1.108", "O -1.379 -1.505 1.530", "O -0.976 1.091 2.109", "O 1.593 0.778 3.183", "O 2.003 0.545 0.467", "H 1.441 -1.101 0.351", "H -0.790 -3.668 0.450", "H -1.212 -2.650 -2.757", "H -2.835 -1.253 -1.711", "H 1.118 0.024 -2.892", "H -0.844 0.610 -4.074", "H -1.975 2.385 -1.191", "H -0.041 3.361 -1.972", "H -0.119 1.023 2.594", "H -0.725 1.509 1.249", "H -1.267 -0.530 1.707", "H 1.683 -0.102 3.579", "H 1.898 0.670 2.253", "H 1.276 1.131 0.116", "H 2.793 0.773 -0.047"], "saddle 3": ["O -1.208 -2.564 1.325", "Si -0.128 -1.394 1.776", "Si 1.549 -1.110 0.141", "Si 2.673 0.925 0.491", "Si 1.274 2.604 -0.398", "O -0.854 0.031 2.160", "O -1.576 1.593 0.221", "O -2.078 -2.475 -1.220", "O -2.014 0.136 -1.937", "H -1.534 -2.548 0.384", "H 0.457 -1.889 3.049", "H 0.947 -1.110 -1.224", "H 2.455 -2.298 0.200", "H 2.829 1.072 1.971", "H 4.066 0.838 -0.051", "H 1.652 2.594 -1.861", "H 1.862 3.910 0.081", "H -1.168 0.653 1.420", "H -2.185 2.320 0.428", "H -0.422 2.147 -0.037", "H -2.033 -1.523 -1.506", "H -1.445 -2.937 -1.791", "H -1.243 0.311 -2.498", "H -1.876 0.714 -1.124"], "the products' complex": ["O 1.213 0.222 -1.634", "Si 1.913 -0.796 -0.619", "Si 0.326 -2.319 0.262", "Si -1.213 -1.227 1.660", "Si -2.560 0.284 0.473", "O -0.946 -0.371 -3.031", "O 0.726 2.665 -0.867", "O 2.660 -0.063 0.683", "O 1.203 2.026 1.734", "H 0.932 1.728 -1.197", "H 3.037 -1.576 -1.231", "H -0.465 -2.996 -0.810", "H 0.967 -3.409 1.059", "H -0.490 -0.475 2.726", "H -2.113 -2.197 2.348", "H -3.562 0.919 1.372", "H -3.299 -0.423 -0.607", "H -0.127 -0.179 -2.479", "H 1.441 3.220 -1.209", "H 0.366 1.766 2.148", "H -1.746 1.362 -0.142", "H 2.132 0.631 1.150", "H -1.351 -1.145 -2.615", "H 0.957 2.351 0.828"], "saddle 4": ["O -1.244 0.523 0.334", "Si 0.090 1.503 0.037", "Si 2.279 0.564 -0.055", "Si 2.310 0.153 2.262", "Si 0.669 1.847 2.407", "O -0.585 -2.214 0.832", "O -0.221 1.056 -2.051", "O -2.160 -0.382 -2.005", "O -1.724 -2.948 -1.631", "H -1.729 0.183 -0.471", "H -0.176 2.894 -0.420", "H 2.575 -0.525 -1.034", "H 3.245 1.670 -0.341", "H 3.622 0.298 2.955", "H 1.776 -1.200 2.584", "H -0.291 1.696 3.547", "H 1.401 3.130 2.670", "H -0.777 -1.255 0.795", "H 0.523 0.589 -2.459", "H -1.141 0.369 -2.152", "H -2.929 0.003 -2.448", "H -1.967 -1.992 -1.836", "H -2.570 -3.405 -1.514", "H -0.975 -2.555 -0.005"]}, "run_times": ["search by a learned potential (OrbMol-v2) plus a model of solvation (24 atoms): 773 s on 32 vCPUs (AMD EPYC).", "convergence of saddles, with the descents to their ends, by B3LYP-D4 in C-PCM water, in PySCF, 8 runs (24 atoms): 430 to 1,234 s each on 8 vCPUs (AMD EPYC).", "relaxation of the lowest candidates by B3LYP-D4 in C-PCM water, in PySCF, 4 runs (24 atoms): 314 to 403 s each on 8 vCPUs (AMD EPYC, Intel Xeon).", "vibrations by B3LYP-D4 in C-PCM water, in PySCF, 10 runs (13 to 24 atoms): 102 to 1,024 s each on 16 vCPUs (AMD EPYC, Intel Xeon).", "def2-TZVPD single points in PySCF, in four functionals in SMD water, and in ωB97M-V also in C-PCM and a vacuum, 16 runs (3 to 24 atoms): 18 to 1,047 s each on 4 vCPUs (AMD EPYC, Intel Xeon).", "search by a learned potential (OrbMol-v2) plus a model of solvation, 3 runs (11 to 16 atoms): 25 to 298 s each on 16 vCPUs (AMD EPYC).", "relaxation of the lowest candidates by B3LYP-D4 in C-PCM water, in PySCF, 4 runs (3 to 16 atoms): 17 to 299 s each on 4 vCPUs (AMD EPYC).", "vibrations by B3LYP-D4 in C-PCM water, in PySCF, 2 runs (3 to 11 atoms): 7 to 101 s each on 4 vCPUs (AMD EPYC).", "search by a learned potential (OrbMol-v2) plus a model of solvation (3 atoms): 10 s on 4 vCPUs (AMD EPYC)."]}